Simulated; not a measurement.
{"formula": "IrPtZn4Si2", "space_group": "P-6m2", "property": "relaxed structure and formation energy", "method": {"name": "r²SCAN", "program": "dft", "known_error": "On alloys and other crystals with few anions or none in our tests, it missed measured formation enthalpies by 0.05 eV per atom and volumes by 1.5% on average. Its competing phases and elements may have used any of our builds. Put on one zero, their energies agreed within 0.13 meV per atom in nine of ten, but about one magnetic run in fifty ended in another state."}, "notes": ["A learned potential took the relaxation's first steps, and DFT finished it. No distortion of lower symmetry was looked for, except any that an order of spins or orbitals brings, so the crystal may be unstable against one.", "The values with spin–orbit coupling rest on a further run, with no atom moved. All the others leave it out.", "The hull is built from a list of measured and predicted phases of these elements, in the same method. Most of those were relaxed by a learned potential and then loosely by DFT, which in a few left the potential's cell as it was.", "In our tests the cohesive energies of 22 transition metals missed by 0.4 eV per atom on average, and a compound carries its elements' errors in proportion.", "The states at the Fermi level are averaged over about 0.1 eV.", "A label such as Zn1 counts that element's sites, in the structure's order.", "The formation energy is relative to fcc Ir, fcc Pt, hcp Zn and diamond Si.", "Our list of phases has no other structure of this formula, so none was compared."], "structure": {"cell": {"a": 4.104, "c": 8.134}, "sites": [["Ir", "1a", 0, 0, 0], ["Pt", "1d", "1/3", "2/3", 0.5], ["Zn", "2g", 0, 0, 0.3226], ["Zn", "2h", "1/3", "2/3", 0.1689], ["Si", "1e", "2/3", "1/3", 0], ["Si", "1f", "2/3", "1/3", 0.5]], "relaxed_in": "r²SCAN", "before_relaxation": {"source": "a calculated one from the Open Quantum Materials Database", "space_group": "P-6m2", "cell": {"a": 4.134, "c": 8.215}, "sites": [["Ir", "1a", 0, 0, 0], ["Pt", "1d", "1/3", "2/3", 0.5], ["Zn", "2g", 0, 0, 0.3226], ["Zn", "2h", "1/3", "2/3", 0.1699], ["Si", "1e", "2/3", "1/3", 0], ["Si", "1f", "2/3", "1/3", 0.5]]}}, "values": {"formation_energy_eV_per_atom": -0.42, "energy_above_hull_meV_per_atom": 34, "cohesive_energy_eV_per_atom": 3.92, "band_gap_eV": 0.0, "states_at_fermi_level_per_eV_per_atom": 0.14, "unenhanced_sommerfeld_coefficient_mJ_per_K2_per_mol_of_atoms": 0.33, "density_g_per_cm3": 9.87, "volume_Å3_per_atom": 14.83, "magnetic_order": "none", "formation_energy_with_spin_orbit_eV_per_atom": -0.412, "band_gap_with_spin_orbit_eV": 0.0, "states_at_fermi_level_with_spin_orbit_per_eV_per_atom": 0.14, "dimensions_of_bonding": 3, "is_polar": false, "nearest_neighbours_Å": {"Ir–Si": 2.37, "Pt–Si": 2.37, "Ir–Zn": 2.62, "Zn–Zn": 2.68}, "neighbours": {"Ir": "3 Si at 2.37 Å and 8 Zn (2 at 2.62 and 6 at 2.74 Å)", "Pt": "3 Si at 2.37 Å and 8 Zn (2 at 2.69 and 6 at 2.77 Å)", "Zn1": "1 Ir at 2.62 Å, 4 Zn (3 at 2.68 and 1 at 2.89 Å), 3 Pt at 2.77 Å and 3 Si at 2.77 Å", "Zn2": "4 Zn (3 at 2.68 and 1 at 2.75 Å), 1 Pt at 2.69 Å, 3 Ir at 2.74 Å and 3 Si at 2.74 Å", "Si1": "3 Ir at 2.37 Å and 6 Zn at 2.74 Å", "Si2": "3 Pt at 2.37 Å and 6 Zn at 2.77 Å"}, "lowest_mixture_of_other_formulas": [{"formula": "Ir3Si5", "space_group": "P2_1/c", "share_of_atoms": 0.333, "formation_energy_eV_per_atom": -0.666, "structure_is_from": "the Materials Project"}, {"formula": "Pt2Zn11", "space_group": "I-43m", "share_of_atoms": 0.325, "formation_energy_eV_per_atom": -0.306, "structure_is_by_analogy": true}, {"formula": "PtZn3", "space_group": "I4/mmm", "share_of_atoms": 0.3, "formation_energy_eV_per_atom": -0.441, "structure_is_from": "the Materials Project"}, {"formula": "Si", "share_of_atoms": 0.042}], "energy_above_that_mixture_meV_per_atom": 34}, "notes_on_the_results": {"notes": ["No lower state came from starting with parallel spins."]}, "run_times": {"relaxation_and_ground_state": ["The learned potential PET-MAD, first guess at the structure, which DFT may not use (8 atoms): 9 s on 4 vCPUs (Intel Xeon).", "r²SCAN single point, 5 runs (8 atoms): from 9 s (405 k-points, light settings) to 18 s (864 k-points) on 4 vCPUs (AMD EPYC), summing to 64 s.", "r²SCAN relaxation (8 atoms, 405 k-points, 6 steps): 17 s on 4 vCPUs (AMD EPYC).", "r²SCAN single point with band energies (8 atoms, 500 k-points, bands at 158 k-points): 24 s on 4 vCPUs (AMD EPYC).", "r²SCAN single point with density of states (8 atoms, 196 k-points, 1,568-point k-mesh for the density of states): 17 s on 4 vCPUs (AMD EPYC).", "r²SCAN+SOC single point with density of states (8 atoms, 196 k-points, 1,568-point k-mesh for the density of states): 16 s on 16 vCPUs (AMD EPYC).", "Together these used 13 vCPU-minutes."]}}